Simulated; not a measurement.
{"property": "how strain changes a hop's barrier", "host": "zircon-type HfSiO4", "formula": "HfSiO4", "defect": "an interstitial Zn", "symbol": "Zn_i", "method": "Plane-wave PAW DFT, in a supercell of 180 sites with one k-point away from Γ, Gaussian smearing of 0.01 eV and no symmetry, at 0 K and without vibrations, dispersion or spin–orbit coupling. The starts are the lowest form and the highest saddle of the lowest path for long-range travel that a search with elastic bands had found in r²SCAN, without strain and with an older build. r²SCAN relaxed the atoms to 0.005 eV/Å without strain, and to 0.01 at each strain of the series. The saddle, to twice those forces, came from a minimum-mode search that tested its curvature and order once but not its ends, and was mostly followed by relaxations across that mode and our own Newton steps along it. HSE06 and PBEsol each moved the atoms again, without strain. Each method has its own lattice and elastic constants, and its cutoff's middle is 570 eV in r²SCAN, 510 eV in HSE06 and 510 eV in PBEsol. Each relaxed cell was searched for lower electronic states. A strained one starts from the unstrained structure and magnetic order, so another form may come lower under strain. Dipoles come from the stress less the perfect supercell's, averaged over the defect's own symmetry.", "known_error": "This kind missed its check against measurements. The main methods missed five measured migration volumes, all small, by 93% of their mean size on average. Only one was in a host with a gap, germanium, where r²SCAN has the right sign but over twice the size. No saddle's anisotropy was checked. A migration volume can depend on the supercell's size, mostly in oxides and Ge. In r²SCAN a larger supercell changed 13 of 77 migration volumes by over 10% and 0.5 Å³, with a median of 19% among those. Ten of them were among the 32 in oxides, and two among the five in Ge.", "definitions": "Strain and stress are positive in tension. The conventional cell's a lies along x and its b in the plane of x and y, and tensors are listed as xx, yy, zz, yz, xz and xy. The elastic dipole is minus the formation energy's slope in the strain, with the atoms' chemical potentials fixed. The relaxation volume is that energy's slope in the pressure, where 1 Å³ is 6.24 meV/GPa. It's the crystal's change of volume at a fixed number of sites. An atom's listed neighbours are only its nearest, and may leave out bonds that are over about a tenth longer. The barrier is the saddle's energy over the lowest form's, which needn't lie beside it, and leaves out the defect's formation. The migration dipole is the saddle's less the mean over the lowest form's orientations, and a positive migration volume means that pressure raises the barrier. Under biaxial strain the crystal is a film on the named plane with a free face, and under uniaxial stress a bar along the named direction with free sides, both by linear elasticity. Slopes are for the printed orientation under each equivalent plane or direction. The series takes at each sign the one that lowers the energy most, as if the defect could turn, and does so for the form and the saddle separately, so it gives the easiest copy of this hop, which needn't be enough for long-range travel. The barrier's slopes hold only while a strain splits the lowest form's orientations by less than kT.", "notes": ["This charge needn't be the stable one at a given Fermi level.", "The series changes the barrier by more than the margin at which the search met another saddle on this path. No such rival was strained, so at the larger strains this needn't be the barrier to travel.", "Without strain, one such path runs only along one line, or any equivalent one, and the search found none as low that spreads further."], "host_crystal": {"space_group": "I4_1/amd", "a_b_c_Å": {"r²SCAN": [6.581, 6.581, 5.971], "HSE06": [6.591, 6.591, 5.958], "PBEsol": [6.582, 6.582, 5.965]}, "volume_per_atom_Å3": {"r²SCAN": 10.78, "HSE06": 10.78, "PBEsol": 10.77}, "bulk_modulus_GPa": {"r²SCAN": 235, "HSE06": 231, "PBEsol": 226}, "elastic_constants_in_r²SCAN_GPa": {"C11": 448, "C12": 69, "C13": 156, "C33": 501, "C44": 117, "C66": 53}, "band_gap_eV": {"r²SCAN": 5.99, "HSE06": 7.24, "PBEsol": 5.37}, "gap_under_pressure_meV_per_GPa": {"r²SCAN": 24.8, "HSE06": 24.6, "PBEsol": 22.8}}, "lowest_form": {"charge": 0, "net_spin_μB": 0, "structure_in_r²SCAN": {"point_group_within_0.1_Å": "1", "in_words": "One Zn lies between the sites, with 4 O at 1.82 to 2.01 Å. One Si lies between the sites, with 3 O at 1.62 to 1.73 Å and 1 Si at 2.27 Å. A site of Si, which in the perfect crystal has 4 neighbours at a mean 1.62 Å, is empty, with 3 O at 1.67 to 1.69 Å and 1 O at 1.85 Å from its middle. The host's other largest moves are O by 0.32 Å.", "nearest_atoms_Å": ["Si 0.48 -1.15 -0.30", "Zn -0.86 1.23 0.16", "O 0.40 -1.31 1.31", "O 1.58 -0.14 -1.01", "O -0.84 -0.28 -0.98", "O 0.46 1.26 1.42", "O -0.85 3.15 -0.32", "O -2.82 1.12 0.57", "Si 0.40 -3.20 -1.27", "O 1.64 -3.69 -0.23"]}, "Bader_charges_and_volumes_in_r²SCAN": "Zn +1.29 e and 9.0 Å³; Si +1.86 e and 7.7 Å³; the perfect host's Hf +2.81 e and 9.4 Å³; the perfect host's O -1.53 e and 13.1 Å³; the perfect host's Si +3.32 e and 2.8 Å³", "elastic_dipole_eV": {"r²SCAN": [15.1, 18.3, 25.4, -0.2, 1.6, 0.7], "HSE06": [15.1, 18.4, 25.8, -0.1, 1.6, 0.7], "PBEsol": [13.9, 16.7, 23.7, -0.3, 1.4, 0.6]}, "relaxation_volume_Å3": {"r²SCAN": 12.7, "HSE06": 13.0, "PBEsol": 12.2}}, "saddle": {"charge": 0, "net_spin_μB": 0, "structure_in_r²SCAN": {"point_group_within_0.1_Å": "2", "in_words": "One Zn lies between the sites, with 2 O at 2.05 Å, 2 O at 2.39 Å, 1 Si at 2.46 Å, 1 Hf at 2.52 Å and 2 Hf at 2.84 Å. One O has 1 Si at 1.61 Å and 2 Hf at 2.29 to 2.32 Å, and lies 0.56 Å from a site of O, which in the perfect crystal has 3 neighbours at a mean 2.00 Å. The host's other largest moves are O by 0.56 Å.", "nearest_atoms_Å": ["O -1.15 0.20 -0.24", "Zn 1.15 -0.20 0.24", "Si -0.73 1.38 -1.26", "O 2.88 0.24 -0.78", "O 1.59 1.53 1.26", "Hf -0.63 -1.98 0.25", "Hf -0.71 1.35 1.72", "O 1.55 -2.50 0.73", "Si 2.89 1.54 0.24", "Hf 2.70 -2.06 -1.24"]}, "Bader_charges_and_volumes_in_r²SCAN": "Zn +0.36 e and 12.5 Å³; O -1.55 e and 12.1 Å³", "elastic_dipole_eV": {"r²SCAN": [18.1, 18.1, 11.1, -2.1, 2.1, 0.1], "HSE06": [18.6, 18.6, 11.4, -2.0, 2.0, -0.2], "PBEsol": [16.0, 16.0, 10.0, -2.0, 2.0, 0.9]}, "relaxation_volume_Å3": {"r²SCAN": 11.3, "HSE06": 11.8, "PBEsol": 10.4}}, "hop": {"largest_moves_between_its_ends": "O by (0.5, 0.1, 0.2) Å and O by (-0.1, -0.5, 0.2) Å", "barrier_eV": {"r²SCAN": 0.49, "HSE06": 0.66, "PBEsol": 0.36}, "migration_dipole_eV": {"r²SCAN": [1.4, 1.4, -14.2, -2.1, 2.1, 0.1], "HSE06": [1.9, 1.9, -14.5, -2.0, 2.0, -0.2], "PBEsol": [0.7, 0.7, -13.7, -2.0, 2.0, 0.9]}, "migration_volume_Å3": {"r²SCAN": -1.5, "HSE06": -1.1, "PBEsol": -1.8}, "slopes_of_the_barrier": {"meV_per_%_of_biaxial_strain": {"(0 0 1)": {"r²SCAN": -117, "HSE06": -126, "PBEsol": -100}}, "meV_per_%_of_strain_under_uniaxial_stress": {"[1 0 0], [0 1 0]": {"r²SCAN": -56, "HSE06": -60, "PBEsol": -47}}}, "classical_rates_with_an_assumed_prefactor_of_1e13_per_s": {"at_400_°C": {"log10_of_hops_per_s": {"r²SCAN": 9.4, "HSE06": 8.1, "PBEsol": 10.3}, "factor_at_1_GPa_of_pressure": {"r²SCAN": 1.2, "HSE06": 1.1, "PBEsol": 1.2}, "range_of_the_methods_in_decades": 2.2}}}, "agreement_of_the_methods": "Each of the defect's volumes and slopes has 3 methods. Of the 5 that aren't close to zero, they agree on every sign, and their range is a median 21% of the largest size.", "series_in_r²SCAN": {"hydrostatic_pressure": {"volume_change_%": [-1.5, 0.0, 1.5], "pressure_GPa": [3.67, 0.0, -3.39], "lowest_form": {"change_in_formation_energy_meV": [280, 0, -281], "mean_distance_from_Zn_to_its_4_nearest_O_Å": [1.921, 1.925, 1.93]}, "saddle": {"change_in_formation_energy_meV": [246, 0, -250], "mean_distance_from_Zn_to_its_2_nearest_O_Å": [2.042, 2.052, 2.062]}, "barrier_eV": [0.453, 0.487, 0.518]}, "biaxial_strain_on_(0 0 1)": {"strain_%": [-2.0, -1.0, 0.0, 1.0, 2.0], "stress_GPa": [-9.27, -4.41, 0.0, 3.98, 7.53], "volume_change_per_unit_strain": 1.38, "lowest_form": {"change_in_formation_energy_meV": [365, 180, 0, -172, -335], "mean_distance_from_Zn_to_its_4_nearest_O_Å": [1.915, 1.92, 1.925, 1.93, 1.936]}, "saddle": {"change_in_formation_energy_meV": [564, 288, 0, -298, -603], "mean_distance_from_Zn_to_its_2_nearest_O_Å": [2.028, 2.04, 2.052, 2.066, 2.08]}, "barrier_eV": [0.686, 0.595, 0.487, 0.361, 0.219]}, "uniaxial_stress_along_[1 0 0]_unless_another_is_named": {"strain_%": [-1.0, 0.0, 1.0], "stress_GPa": [-4.13, 0.0, 3.83], "volume_change_per_unit_strain": 0.65, "lowest_form": {"direction": ["[1 0 0]", null, "[0 1 0]"], "change_in_formation_energy_meV": [67, 0, -103], "mean_distance_from_Zn_to_its_4_nearest_O_Å": [1.924, 1.925, 1.929]}, "saddle": {"change_in_formation_energy_meV": [136, 0, -141], "mean_distance_from_Zn_to_its_2_nearest_O_Å": [2.047, 2.052, 2.059]}, "barrier_eV": [0.556, 0.487, 0.449]}}, "run_times": ["r²SCAN relaxation and search for lower states of the perfect supercell, in the DFT code (180 atoms): 201 s on 16 vCPUs (AMD EPYC).", "r²SCAN relaxation and search for lower states, in the DFT code (181 atoms): 313 s on 16 vCPUs (Intel Xeon 6975P-C).", "r²SCAN relaxations and searches for lower states under strain of the perfect supercell, in the DFT code, 4 runs (180 atoms): 239 to 641 s each on 16 vCPUs (AMD EPYC).", "r²SCAN relaxations and searches for lower states under strain, in the DFT code (181 atoms): 2,148 s on 16 vCPUs (Intel Xeon 6975P-C).", "r²SCAN saddle search and search for lower states, in the DFT code (181 atoms): 1,132 s on 16 vCPUs (AMD EPYC 9755).", "r²SCAN saddle searches and searches for lower states under strain, in the DFT code (181 atoms): 2,744 s on 16 vCPUs (AMD EPYC 9755).", "HSE06 relaxation and search for lower states of the perfect supercell, in the DFT code (180 atoms): 38 s on one H200.", "HSE06 relaxation and search for lower states, in the DFT code (181 atoms): 47 s on one H100.", "HSE06 saddle search and search for lower states, in the DFT code (181 atoms): 45 s on one H100.", "PBEsol relaxation and search for lower states of the perfect supercell, in the DFT code (180 atoms): 111 s on 8 vCPUs (AMD EPYC).", "PBEsol relaxation and search for lower states, in the DFT code (181 atoms): 206 s on 8 vCPUs (AMD EPYC 9755).", "PBEsol saddle search and search for lower states, in the DFT code (181 atoms): 239 s on 8 vCPUs (AMD EPYC 9755)."]}